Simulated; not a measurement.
{"formula": "K3MgCd2Cl9", "space_group": "P-3m1", "property": "relaxed structure and formation energy", "method": {"name": "r²SCAN+rVV10", "program": "dft"}, "notes": ["A learned potential took the relaxation's first steps, and DFT finished it. No distortion of lower symmetry was looked for, except any that an order of spins or orbitals brings, so the crystal may be unstable against one.", "The hull is built from a list of measured and predicted phases of these elements, in the same method. Most of those were relaxed by a learned potential and then loosely by DFT, which in a few left the potential's cell as it was.", "A label such as K1 counts that element's sites, in the structure's order.", "The formation energy is relative to bcc K, hcp Mg, hcp Cd and Cl₂ molecules.", "Our list of phases has no other structure of this formula, so none was compared.", "The gap of a halide in r²SCAN+rVV10 is typically 25 to 35% too narrow, by our tests."], "structure": {"cell": {"a": 7.189, "c": 8.81}, "sites": [["K", "1a", 0, 0, 0], ["K", "2d", "1/3", "2/3", 0.3309], ["Mg", "1b", 0, 0, 0.5], ["Cd", "2d", "1/3", "2/3", 0.8263], ["Cl", "3e", 0.5, 0, 0], ["Cl", "6i", 0.1624, 0.8376, 0.6612]], "relaxed_in": "r²SCAN+rVV10", "before_relaxation": {"source": "a calculated one from the Alexandria database", "space_group": "P-3m1", "cell": {"a": 7.315, "c": 8.98}, "sites": [["K", "1a", 0, 0, 0], ["K", "2d", "1/3", "2/3", 0.3321], ["Mg", "1b", 0, 0, 0.5], ["Cd", "2d", "1/3", "2/3", 0.8261], ["Cl", "3e", 0.5, 0, 0], ["Cl", "6i", 0.1621, 0.8379, 0.6607]]}}, "values": {"formation_energy_eV_per_atom": -1.922, "energy_above_hull_meV_per_atom": 54, "cohesive_energy_eV_per_atom": 3.19, "band_gap_eV": 3.46, "gap_is_direct": false, "least_direct_gap_eV": 3.52, "density_g_per_cm3": 2.89, "volume_Å3_per_atom": 26.29, "magnetic_order": "none", "dimensions_of_bonding": 3, "is_polar": false, "nearest_neighbours_Å": {"Mg–Cl": 2.47, "Cd–Cl": 2.58, "K–Cl": 3.58}, "neighbours": {"K1": "12 Cl (6 at 3.59 and 6 at 3.60 Å) [KCl₁₂ cuboctahedron]", "K2": "12 Cl (3 at 3.58, 6 at 3.60 and 3 at 3.61 Å) [KCl₁₂ cuboctahedron]", "Mg": "6 Cl at 2.47 Å [MgCl₆ octahedron]", "Cd": "6 Cl at 2.58 Å [CdCl₆ octahedron]", "Cl1": "2 Cd at 2.58 Å (180° apart) and 4 K (2 at 3.58 and 2 at 3.59 Å)", "Cl2": "1 Mg at 2.47 Å, 1 Cd at 2.58 Å and 4 K (3 at 3.60 and 1 at 3.61 Å)"}, "lowest_mixture_of_other_formulas": [{"formula": "KCdCl3", "space_group": "Pnma", "share_of_atoms": 0.667, "formation_energy_eV_per_atom": -1.818, "structure_is_from": "the Materials Project"}, {"formula": "KMgCl3", "space_group": "Pnma", "share_of_atoms": 0.333, "formation_energy_eV_per_atom": -2.292, "structure_is_from": "Alexandria"}], "energy_above_that_mixture_meV_per_atom": 54}, "notes_on_the_results": {"notes": ["Through its 6 Cl, Mg shares corners with 6 Cd. Through its 6 Cl, Cd shares corners with 3 Mg and 3 Cd (Cd–Cl–Cd 180°). That count leaves out K.", "No moments survive from a start with parallel spins.", "The band gap is indirect, from A to Γ. The least direct gap lies at Γ."], "on_the_method": {"known_error": "On compounds with a large volume per atom in our tests, it missed measured formation enthalpies by 0.06 eV per atom and volumes by 1.7% on average. Its competing phases and elements may have used any of our builds. Put on one zero, their energies agreed within 0.13 meV per atom in nine of ten, but about one magnetic run in fifty ended in another state."}}, "run_times": {"relaxation_and_ground_state": ["The learned potential PET-MAD, first guess at the structure, which DFT may not use (15 atoms): 8 s on 4 vCPUs (AMD EPYC).", "r²SCAN+rVV10 single point (15 atoms, 36 k-points, spin-polarised): 17 s on 4 vCPUs (Intel Xeon).", "r²SCAN+rVV10 relaxation, 2 runs (15 atoms): 4 s (36 k-points, 5 steps) and 11 s (135 k-points, 2 steps) on 16 vCPUs.", "r²SCAN+rVV10 single point with band energies (15 atoms, 36 k-points, bands at 25 k-points): 3 s on 16 vCPUs (AMD EPYC).", "r²SCAN+rVV10 single point with band energies (15 atoms, 36 k-points, bands at 10 k-points): 18 s on 4 vCPUs (Intel Xeon).", "Together these used 7.7 vCPU-minutes."]}}